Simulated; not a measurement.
{"formula": "ZrTiF6", "space_group": "R-3m", "property": "magnetic ground state among collinear orders", "method": {"name": "r²SCAN+U (U = 1.4 eV on Ti)", "program": "dft", "known_error": "On oxides and halides with a U in our tests, it told rightly whether a magnet has a net moment or is an antiferromagnet in 158 of 184, missed measured ordered moments by 0.3 μB on average, and gave an order to 10 of 11 that really have none."}, "notes": ["The moments are spins alone, and a site's is that within a sphere whose radius is about 0.4 of its atom's shortest bond.", "In our tests on five chlorides and bromides, the gap in r²SCAN with a U was up to 1.5 eV too narrow. We have tested no fluoride, whose gap may be several eV too narrow.", "With a U, an order of the d orbitals can distort a crystal far more than it really does."], "caution": "Some of these results are doubtful; see the notes after them.", "structure": {"cell": {"a": 5.866, "c": 14.2}, "sites": [["Zr", "3a", 0, 0, 0], ["Ti", "3b", 0, 0, 0.5], ["F", "18h", 0.1622, 0.8378, 0.082]], "relaxed_in": "r²SCAN+U (U = 1.4 eV on Ti)", "starting_structure": "a measured one from the Crystallography Open Database"}, "values": {"magnetic_order": "antiferromagnetic", "kind_of_order_is_decided_in_this_method": true, "net_moment_μB_per_formula_unit": 0.0, "site_moments_μB": {"Ti": [1.38, -1.38]}, "list_of_orders": [{"order": "the ground state's order (spins opposed in 2/3 of the Ti–Ti pairs at 5.82 Å)", "energy_meV_per_magnetic_atom": -2.5}, {"order": "spins opposed in 1/3 of the Ti–Ti pairs at 5.82 Å", "energy_meV_per_magnetic_atom": -2.5}, {"order": "spins opposed in all of the Ti–Ti pairs at 5.82 Å", "energy_meV_per_magnetic_atom": -2.1}, {"order": "parallel spins", "energy_meV_per_magnetic_atom": 0}]}, "ground_state": {"method": "r²SCAN+U", "program": "dft", "energy_above_hull_meV_per_atom": 34}, "notes_on_the_results": {"notes": ["By their coarse meshes of k-points, the list's energies can be several meV off.", "The crystal's structure is within 0.1 Å of space group Fm-3m.", "The crystal's relaxation began in space group Fm-3m with 8 atoms in the primitive cell, and didn't keep that symmetry.", "Spins are opposed in 2/3 of the Ti–Ti pairs at 5.82 Å and in 2/3 at 5.87 Å. The spins form alternating (012) layers, 4.1 Å apart. In the usual cubic axes of the undistorted crystal, they are (100) layers.", "This is the lowest state found from five collinear starts. The list's distances and energies, per Ti, are from rougher runs with fewer k-points, on the structure relaxed from parallel spins. With the full k-points, and relaxed only where that promised a gain, this state lies 2.8 meV per Ti below parallel spins. The list leaves out the state without moments, which lies at +1738.", "The electrons with a U may settle in several states, and this is the lowest that a search found in this cell. The orbitals with a U have less symmetry than the starting structure, and the atoms were free to follow. A run that starts from free atoms' orbitals, with high parallel spins, ends instead in a metal. Before DFT's relaxation, which may have begun from a structure that a learned potential had relaxed, that lies 45 meV per atom above the lowest state that a search of the orbitals finds."]}}